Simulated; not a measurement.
{"formula": "Bi2TeO6", "space_group": "P2_1/c", "property": "point defect", "of": {"defect": "C on O's site", "site": ["O", "4e", 0.3117, 0.1455, 0.0067]}, "method": {"name": "r²SCAN supercell at one k-point, searched from several starting structures in PBEsol, relaxed in VASP, given its energies by single points in our DFT code, corrected for its size, and set against HSE06's band edges", "program": "VASP 6.6.1 for the supercells' structures, with our DFT code for their energies, our DFT code for the band edges and the permittivity, and pydefect 0.10.1 for the correction", "known_error": "Twenty-four acceptors' levels were 0.26 eV from measured ones on average, and mostly too deep; formation energies were 0.5 eV off for Schottky and Frenkel pairs, nearly all in halides, and a like calculation of neutral oxygen vacancies was 0.8 eV off. All those tests but the oxygen vacancies' had VASP's energies for the supercells, and not our DFT code's. The cells weren't relaxed again in our DFT code, which would usually change the energies only slightly. A capture's relaxation and emission peak are more sensitive to that."}, "notes": ["The remaining notes are on the crystal's structure and ground state.", "With spin–orbit coupling a gap in r²SCAN is usually too narrow, so it needn't be nearer the real one than the gap without."], "caution": "Some of these results are doubtful; see the notes after them.", "values": {"host_band_gap_eV": 4.92, "stable_charges": null, "transition_levels": [{"charges": "+4/+3", "above_valence_band_eV": 2.57, "below_conduction_band_eV": 2.34}, {"charges": "+3/+2", "above_valence_band_eV": null, "below_conduction_band_eV": null}, {"charges": "+2/+1", "above_valence_band_eV": null, "below_conduction_band_eV": null}, {"charges": "+1/-2", "above_valence_band_eV": 3.12, "below_conduction_band_eV": 1.79}], "formation_energy_with_fermi_level_at_valence_band_top_eV": {"+4": -2.1, "+3": 0.47, "+2": null, "+1": 6.54, "0": 10.41, "-1": 13.31, "-2": 15.9}, "formation_energy_with_fermi_level_in_mid_gap_eV": null, "growth_for_these_energies": {"chemical_potentials_from_elements_at_0_K_eV": {"C": -3.93, "O": -0.13}, "in_equilibrium_with": ["solid TeO₃ from the Materials Project", "solid Bi₆Te₂O₁₅", "solid Bi₂(CO₃)₃ (structure by analogy)", "solid BiTeO₄ from the Materials Project"]}, "unpaired_electrons": {"+4": 0, "+3": 1, "+2": 0, "+1": 1, "-2": 0}}, "structure": {"cell": {"a": 5.453, "b": 6.813, "c": 9.426, "beta": 123.48}, "sites": [["Bi", "4e", 0.2901, 0.1055, 0.7693], ["Te", "2a", 0, 0, 0], ["O", "4e", 0.1354, 0.0913, 0.2248], ["O", "4e", 0.2648, 0.7799, 0.0977], ["O", "4e", 0.3117, 0.1455, 0.0067]], "relaxed_in": "r²SCAN", "starting_structure": "a calculated one from the Open Quantum Materials Database"}, "ground_state": {"method": "r²SCAN", "program": "our DFT code", "energy_above_hull_meV_per_atom": 27, "magnetic_order": "none"}, "notes_on_the_results": {"notes": ["Charges from +4 to −2 were calculated, in a supercell of 72 atoms whose images lie 10.9 Å apart. There, at one mean-value k-point, away from Γ, VASP relaxed 26 defect structures with PBEsol, and then, with r²SCAN, the best at each charge that the defect held. A relaxation stops, often at its first step in the second functional, once it is predicted to gain under 4 meV more in the first or 8 meV in the second, and that gain is counted. One that runs out of steps may have up to 50 meV left. The size correction (after Kumagai and Oba) uses a static permittivity of 11.3 to 17.4 by axis. Of three sites it is on the one that is lowest at a charge of −2, by 0.65 and 0.78 eV in PBEsol. Its other charges were started only there, and on another site its levels may differ.", "Aligned by the mean electrostatic potential, HSE06's valence-band top lies 0.60 eV below r²SCAN's, and its conduction-band bottom 0.28 eV above r²SCAN's, whose gap is 4.04 eV with the supercell's settings. These values leave out spin–orbit coupling, which narrows the ground state's gap by 0.40 eV. Unless it is said below, a deep level stays put while those edges move, so its depth changes by that edge's shift.", "The formation energies and levels are from single points in our DFT code with r²SCAN, at the same k-point, on the structures that VASP relaxed: the perfect cell's and the defect's at charges of +4, +3, +2, +1, 0, −1 and −2. The elements' energies are our DFT code's too, as the chemical potentials are. The structures, the spins, the orbitals that decide which states count and the relaxation that follows a capture are VASP's. So are r²SCAN's own gap and band edges above, and the energy by which the perfect crystal traps a carrier, which therefore compares only roughly with the energies here.", "The level (+1/−2) takes more than one electron at once (negative U), and there the charge 0 lies 0.75 eV higher and −1 lies 0.54 eV higher.", "At a charge of −2, it has 1 Te at 2.05 Å and 3 Bi at 2.26 to 2.41 Å, where O had 1 Te at 1.94 Å and 1 Bi at 2.19 Å, and lies 0.3 Å off the site. At a charge of +1, with one unpaired electron and 73% of the atoms' spin on one Bi, it has 2 O at 1.21 to 1.37 Å, where O had 1 Te at 1.94 Å and 1 Bi at 2.19 Å (of which 1 Bi is now 2.41 Å away and 1 Te is now 3.15 Å away), and lies 2.5 Å off the site, and one O atom has moved 1.3 Å off its site. At a charge of +3, with one unpaired electron and 82% of the atoms' spin on one Te and four O, it has 3 O at 1.27 to 1.31 Å, where O had 1 Te at 1.94 Å and 1 Bi at 2.19 Å (of which 1 Bi is now 3.27 Å away and 1 Te is now 3.02 Å away), and lies 2.5 Å off the site, and 2 O atoms have moved 1.1 to 1.3 Å off their sites. At a charge of +4, it has 3 O at 1.27 to 1.33 Å, where O had 1 Te at 1.94 Å and 1 Bi at 2.19 Å (of which 1 Bi is now 3.07 Å away and 1 Te is now 3.11 Å away), and lies 2.2 Å off the site, and 2 O atoms have moved 1.2 to 1.6 Å off their sites.", "At a charge of +2 it or the atoms near it can rearrange, but the best such structure that was found misses being stable by 0.23 eV where it comes nearest: it has 2 O at 1.23 to 1.35 Å, where O had 1 Te at 1.94 Å and 1 Bi at 2.19 Å (of which 1 Bi is now 2.39 Å away and 1 Te is now 3.07 Å away), and lies 2.3 Å off the site, and one O atom has moved 1.0 Å off its site.", "By these energies the crystal can't form from O₂ at 1000 K and 1 bar (−1.10 eV for O), so, of the growths that its competing phases allow, the one that needs the least of that gas is taken, whether or not it is the best. These energies put the crystal 3 meV per atom above its competing phases of other formulas, which is within the functional's error, so it is taken as level with them, which narrows the chemical potentials' range or fixes them.", "The closed shell at a charge of +2 came out unstable beside a stable open one, from whose structure it wasn't started. So a lower form or spin of it may have been missed, and its energy and levels aren't settled. That charge may be the lowest in mid-gap, so the energy there isn't settled.", "These numbers aren't settled, and are only for information. With the Fermi level at the valence-band top, the formation energy came out at 3.74 eV at a charge of +2. Counted from the valence-band top, the runs put the level (+3/+1) at 3.03 eV.", "With the Fermi level less than 0.52 eV above the valence-band top its energy is below zero, so it would form until it had pushed the Fermi level back.", "The size correction reaches 1.7 eV, so the energy at a charge of +4 is less sure. No charge more positive than +4 was calculated, though it may reach one, so a level may be missing, and the formation energy too high. At a charge of +1, +3 and +4 it has moved so far that it is really an interstitial beside a vacancy. Only the nearest neighbours are listed, so longer bonds may be left out. In such a compound of Bi, HSE06's gap may be too wide as well as too narrow, and the levels' depths err with it. The edges' error also passes into the formation energies of charged states, and of those with a shallow or localised carrier.", "With two or more holes, this defect may have a lower structure than the search found, since the atoms around it can then bond or move in more ways than were tried. So the values that this is likeliest to change aren't given, and the others are for the structures that were found.", "The remaining notes are on the crystal's structure and ground state.", "The crystal's relaxation moved far from the starting structure.", "The crystal lies 27 meV per atom above another structure of this formula, one from our own calculations in space group P2_1/c too but with its atoms arranged differently.", "Another structure of this formula, one from the Materials Project in space group Cmce, lies 19 meV per atom below the crystal.", "Without spin–orbit coupling, a wide gap in r²SCAN of an oxide of Bi is typically within about 10% of the measured edge of absorption."]}, "run_times": {"this_property": ["Our DFT code, r²SCAN single point (18 atoms, 36 k-points): 10 s on 4 vCPUs (AMD EPYC).", "Our DFT code, HSE06 single point with band energies (18 atoms, 24 k-points, bands at 3 k-points): 87 s on 16 vCPUs (AMD EPYC).", "Our DFT code, r²SCAN single point with band energies (18 atoms, 72 k-points, bands at 4 k-points): 21 s on 4 vCPUs (AMD EPYC).", "Our DFT code, r²SCAN DFPT Γ-point phonons, permittivity and Born charges with their ground state (18 atoms, 36 k-points, further k-points of its own for the field's response): 46 s on 16 vCPUs (AMD EPYC).", "pydefect, finite-size charge corrections, 31 runs: 2 to 3 s each on 4 vCPUs, summing to 66 s.", "Our DFT code, r²SCAN single point, 8 runs (72 atoms, 1 k-point): from 28 s (charged cell) to 80 s (spin-polarised) on 4 vCPUs (Intel Xeon), summing to 6.2 min.", "Its runs, timed or not, include those on the perfect crystal, and any on an element, but not those behind its hull of competing phases."]}}